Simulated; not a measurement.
{"formula": "Nb2NiSi2", "space_group": "Immm", "property": "orbital make-up of the electronic states", "method": {"name": "r²SCAN, with Löwdin's projections of the states", "program": "our DFT code", "known_error": "In our tests on 61 crystals, our DFT code and VASP agreed within 0.05 eV on a centre and 1 point on a share nine times in ten, but another choice of orbitals often changes a share by 10 to 60% of itself, and typically moves a centre by 0.1 eV, or by 0.3 for an early metal's d and 0.7 for a metal's p."}, "notes": ["Our DFT code projects the states on free atoms' orbitals, made orthogonal by Löwdin's method, and our own script averages over energy, so counts and shares are approximate.", "A shell's centre is the mean energy of the middle 80% of its filled states, over all its element's atoms, and its marks are the means around their 10% and 90% points. Its count includes its share of the bonds, so a formally empty shell has one too.", "Energies are from the Fermi level, and states are counted down to −12 eV, or −17 for Nb 4d and Si 3p. A shell may have gaps between its marks, so its centre is a mean and needn't be a level. Weight in a distant band can pull a mark far out, and the centre too.", "Densities of states are of both spins, and are converged to about 5%, except beside narrow peaks and in dips. Those at the Fermi level are averaged over about 0.1 eV, so beside a steep edge they take in its tail.", "The rest of the states lies in shells that aren't named, such as most elements' outer s, or in no orbital, as between the atoms. Most metals' empty p shells aren't projected on, so their neighbours' counts and shares take in part of that weight."], "values": {"filled_shells": {"Nb 4d": {"electrons_per_atom": 4.4, "centre_eV": -2.73, "lower_mark_eV": -6.5, "upper_mark_eV": -0.7}, "Ni 3d": {"electrons_per_atom": 8.9, "centre_eV": -2.69, "lower_mark_eV": -4.5, "upper_mark_eV": -1.1}, "Si 3p": {"electrons_per_atom": 2.9, "centre_eV": -4.42, "lower_mark_eV": -8.1, "upper_mark_eV": -1.8}}, "states_at_the_fermi_level_per_eV_per_atom": 0.24, "mean_states_per_eV_per_atom_in_ranges_from_the_fermi_level": {"−1.5 to 0 eV": 0.58, "−0.3 to 0 eV": 0.28, "0 to 0.3 eV": 0.26, "0 to 1.5 eV": 0.53}, "shares_at_the_fermi_level_percent": {"Nb 4d": 71, "Ni 3d": 15, "Si 3p": 8, "the rest": 6}, "states_at_the_fermi_level_per_eV_per_atom_of_its_element": {"Nb 4d": 0.43, "Ni 3d": 0.19, "Si 3p": 0.048}}, "structure": {"cell": {"a": 3.626, "b": 5.039, "c": 7.734}, "sites": [["Nb", "4i", 0, 0, 0.2998], ["Ni", "2b", 0, 0.5, 0.5], ["Si", "4g", 0, 0.2641, 0]], "relaxed_in": "r²SCAN", "starting_structure": "a calculated one from the Alexandria database"}, "ground_state": {"method": "r²SCAN", "program": "our DFT code", "energy_above_hull_meV_per_atom": 0, "magnetic_order": "none"}, "notes_on_the_results": {"notes": ["Within 1.5 eV of the Fermi level the density of states, per eV and atom and averaged over about 0.1 eV, is highest (0.80) at +1.40 eV. Within 1.5 eV of the Fermi level it is lowest (0.24) at +0.05 eV."]}, "run_times": {"this_property": ["Our DFT code, r²SCAN single point with density of states (5 atoms, 12×12×12 k-mesh, 22×22×22 k-mesh for the density of states): 24 s on 16 vCPUs (AMD EPYC)."]}}